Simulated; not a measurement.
{"formula": "Ba2SiO4", "space_group": "Pnma", "property": "point defect", "of": {"defect": "interstitial O"}, "method": {"name": "HSE06 supercell at one k-point, with the atoms relaxed from where r²SCAN left them after a search in PBEsol, and corrected for its size, with r²SCAN's changes of energy in a larger supercell of 112 atoms", "program": "VASP 6.6.1, with our DFT code for the band gap and the permittivities, and pydefect 0.10.1 for the correction", "known_error": "This sort of defect wasn't checked systematically, but donors' levels deeper than 0.1 eV were 0.3 eV from measured ones on average, and anion vacancies' 0.5 eV; those tests had no larger supercell and no relaxation in the hybrid."}, "notes": ["Charges from +2 to −2 were calculated, in a supercell of 56 atoms whose images lie 9.5 Å apart. There, at one mean-value k-point, away from Γ, VASP relaxed 50 defect structures with PBEsol, and then, with r²SCAN, the best at each charge that the defect held. A relaxation stops, often at its first step in the second functional, once it is predicted to gain under 4 meV more in the first or 8 meV in the second, and that gain is counted. One that runs out of steps may have up to 50 meV left. The size correction (after Kumagai and Oba) uses a static permittivity of 12.5 to 18.2 by axis.", "Each charge's spin was chosen at a k-point that splits degenerate levels, and in PBEsol unless another came close there, so a higher one may be the true one. Only its likeliest places were calculated, so a lower one may have been missed. Only the nearest neighbours are listed, so longer bonds may be left out.", "The remaining notes are on the crystal's structure and ground state.", "The gap in r²SCAN is typically 20 to 30% too narrow, by our tests."], "caution": "Some of these results are doubtful; see the notes after them.", "structure": {"cell": {"a": 7.521, "b": 5.802, "c": 10.257}, "sites": [["Ba", "4c", 0.0086, 0.25, 0.1943], ["Ba", "4c", 0.3389, 0.25, 0.9155], ["Si", "4c", 0.272, 0.25, 0.5794], ["O", "4c", 0.1941, 0.25, 0.4291], ["O", "4c", 0.4885, 0.25, 0.584], ["O", "8d", 0.1929, 0.0189, 0.6498]], "relaxed_in": "r²SCAN", "starting_structure": "a calculated one from the Materials Project"}, "values": {"host_band_gap_eV": 6.42, "stable_charges": [1, 0, -2], "further_charges_may_be_stable": true, "transition_levels": [{"charges": "+1/0", "above_valence_band_eV": 0.96, "below_conduction_band_eV": 5.46}, {"charges": "0/-2", "above_valence_band_eV": 3.0, "below_conduction_band_eV": 3.42}]}, "ground_state": {"method": "r²SCAN", "program": "our DFT code", "energy_above_hull_meV_per_atom": 0, "magnetic_order": "none"}, "notes_on_the_results": {"notes": ["VASP then relaxed the perfect cell and five of the defect's structures in HSE06, on the same lattice. The perfect cell's atoms moved by up to 0.02 Å, which gained 0.01 eV, and the defect's structures were given the same moves beforehand. The valence-band top is the perfect cell's highest level, moved by r²SCAN's step from its k-point to the true top, and the gap of 6.4 eV is HSE06's by our DFT code.", "The study in r²SCAN has these doubts. At a charge of +2, but for the move of the valence-band top to HSE06's, holes are bound hardly more deeply than in the perfect crystal, if at all, and may lie on the host. So that charge isn't counted. Whether a charge more positive than +1 is stable isn't known, since that turns on an energy that this method can't give. The hybrid started only from its structures, so a level beside a charge of +2 isn't settled here either.", "With r²SCAN, VASP also relaxed the states that are stable or nearly so in a larger supercell, of 112 atoms whose images lie 12.7 Å apart, and corrected them likewise. That changed their energies by −0.08 eV at +2, −0.02 eV at +1, 0.00 eV at 0, +0.01 eV at −1 and −0.06 eV at −2. HSE06 wasn't run in that cell, and its energies at those charges are given the same changes.", "As the Fermi level rises through the gap, the defect's charge goes from +1 to 0, then −2. (+1/0) lies 0.96 eV above the valence-band top and 5.46 eV below the conduction-band bottom. (0/−2) lies 3.00 eV above the valence-band top and 3.42 eV below the conduction-band bottom. It takes more than one electron at once (negative U), and there the charge −1 lies 0.19 eV higher.", "Counting from the valence-band top, the study from r²SCAN's energies, in the same gap, has (+2/+1) at 0.26 eV; (+1/0) at 1.12 eV; (0/−2) at 2.95 eV. Not all of that study's levels are settled.", "At a charge of −2, it has 1 Si at 1.77 Å and 2 Ba at 2.55 to 2.64 Å, and one O atom has moved 1.0 Å away from it. At a charge of 0, it has 1 O at 1.46 Å. At a charge of +1, with one unpaired electron and 81% of the atoms' spin on two O, it has 1 O at 1.34 Å.", "At a charge of +2 it can rearrange, but the best such structure that was found misses being stable by 0.52 eV where it comes nearest: it has 1 O at 1.34 Å.", "The defect's own relaxation in HSE06 gained 0.28 eV at +2, 0.14 eV at +1, 0.05 eV at 0, 0.02 eV at −1 and 0.02 eV at −2.", "The following capture's numbers are only for information, and aren't settled, since one of its two states isn't counted as stable. At a charge of 0 the defect can capture an electron from the conduction-band bottom, which frees 3.23 eV. Its luminescence isn't settled, since with the atoms held the charge of −1 didn't stay on the defect, so these numbers are only for information. The atoms then move, by 8.6 amu^½ Å in mass-weighted distance, and give 3.78 eV to phonons, which is more than that, so it gives off no light. Of that relaxation, 0.25 eV is the correction for the cell's size, mostly for the ions' polarisation beyond it. The motion and its forces are only those within the cell. By the forces that set off that motion, the phonons' mean energy is 3 meV, and so the Huang–Rhys factor is 1158. The two states' parabolas cross 0.02 eV up, which is the classical barrier to capture without light. Any error in HSE06's gap passes into these energies. This capture is at the level (0/−1), 3.20 eV above the valence-band top and 3.23 eV below the conduction-band bottom. That isn't among the levels above, since the state at a charge of −1 misses being stable by 0.19 eV where it comes nearest. In that state, with one unpaired electron and 91% of the atoms' spin on two O, it has 1 Si at 1.86 Å, 1 O at 2.03 Å and 3 Ba at 2.61 to 2.75 Å, and one O atom has moved 0.9 Å away from it.", "HSE06 often makes so wide a gap too narrow, by a few tenths of an eV or, in the widest, by over 2 eV, so levels may lie further from one edge or both than is given, and one just inside the true gap may be missed."]}, "run_times": {"this_property": ["Our DFT code, r²SCAN single point (28 atoms, 24 k-points): 45 s on 4 vCPUs (AMD EPYC 7571).", "Our DFT code, HSE06 single point with band energies (28 atoms, 18 k-points, bands at 7 k-points): 2.0 min on 16 vCPUs (AMD EPYC 9R45).", "Our DFT code, r²SCAN single point with band energies (28 atoms, 54 k-points, bands at 4 k-points): 20 s on 4 vCPUs (Intel Xeon 6975P-C).", "Our DFT code, r²SCAN DFPT Γ-point phonons, permittivity and Born charges with their ground state (28 atoms, 24 k-points, further k-points of its own for the field's response): 4.1 min on 4 vCPUs (Intel Xeon 6975P-C).", "pydefect, finite-size charge corrections, 49 runs: 2 to 4 s each on 4 vCPUs, summing to 2.1 min.", "Its runs, timed or not, include those on the perfect crystal, and the semilocal search for the defect's structures."]}}